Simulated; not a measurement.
{"formula": "La3IO8", "space_group": "Cmcm", "property": "refractive index and optical absorption", "method": {"name": "r²SCAN by independent particles, moved to HSE06's gap, without excitons, local fields, phonons or spin–orbit coupling", "program": "dft", "known_error": "In our tests on 54 crystals with direct gaps over 1.2 eV, it missed the refractive index measured below the gap by 3% on average, while Abbe numbers were about a quarter too high, and absorption near the edge was often only half the measured."}, "notes": ["If p, d or f levels of I form a band edge, spin–orbit coupling mixes them, which can brighten a weak or forbidden transition, though not one that parity forbids, and can shrink the spread between polarisations. r²SCAN misplaces the f levels of La, so the transitions from or to them are unreliable.", "The remaining notes are on the crystal's structure and ground state.", "The gap in r²SCAN is typically 20 to 30% too narrow, by our tests."], "structure": {"cell": {"a": 8.856, "b": 12.495, "c": 6.198}, "sites": [["La", "4c", 0, 0.1035, 0.25], ["La", "8g", 0.2197, 0.3906, 0.25], ["I", "4c", 0, 0.6853, 0.25], ["O", "4c", 0, 0.5364, 0.25], ["O", "4c", 0, 0.8365, 0.25], ["O", "8e", 0.1587, 0, 0], ["O", "8f", 0, 0.307, 0.0522], ["O", "8g", 0.2143, 0.6916, 0.25]], "relaxed_in": "r²SCAN", "starting_structure": "a guess, made by putting other elements into another crystal's structure, and relaxing or resizing it with learned potentials"}, "values": {"refractive_index_at_long_wavelengths": 1.99, "electronic_permittivity": 3.97, "refractive_index_at_589_nm": 2.03, "refractive_index_at_589_nm_by_polarisation": {"along a": 2.03, "along b": 2.02, "along c": 2.03}, "birefringence_at_long_wavelengths": 0.012, "birefringence_at_589_nm": 0.013, "abbe_number": 40, "onset_of_direct_absorption_at_1_per_μm_eV": 4.87, "onset_above_band_gap_eV": 0.62, "onset_of_direct_absorption_at_10_per_μm_eV": 5.56, "direct_absorption_at_589_nm_per_μm": 0, "efficiency_of_an_ideal_solar_cell_0.5_μm_thick_by_direct_absorption_percent": 0.0}, "ground_state": {"method": "r²SCAN", "program": "dft", "energy_above_hull_meV_per_atom": 0, "magnetic_order": "none"}, "notes_on_the_results": {"notes": ["Every transition is moved up by 1.06 eV, which makes the least direct gap 4.25 eV, as in HSE06. That is also its band gap.", "The transition across r²SCAN's least direct gap, at Γ, is weak: its Kane energy 2|p|²/m is 0.19 eV, as a mean over polarisations (0.56 along a, 0.00 along b and 0.00 along c). The first transition at that point whose mean Kane energy is 1 eV or more lies 0.64 eV higher.", "Direct absorption that is under 1 per μm, but can still matter in a thick piece, begins at the least direct gap of 4.25 eV.", "Some polarisation reaches 1 per μm at 4.79 eV, and at 4.89 eV all of them do, a spread of 0.10 eV. By axis, it is first reached at 4.79 eV along a, 4.86 eV along b and 4.89 eV along c.", "Up to 11 eV, the mean ε₂, smoothed by 0.1 eV, has a peak of 7.8 at 10.6 eV.", "The onsets share the error of HSE06's gap. In our tests on crystals other than halides to which it gave 4 to 6 eV, HSE06 missed 14 measured band gaps by 0.4 eV on average, nearly always too narrow, and 28 edges of absorption by as much, either way."]}, "run_times": {"this_property": ["HSE06 single point with band energies (24 atoms, 3×3×3 k-mesh, bands at 5 k-points): 17 s on 16 vCPUs (AMD EPYC).", "r²SCAN single point with independent-particle optics (24 atoms, 75 k-points, 243 bands, k·p interpolation between the k-points): 3.4 min on 4 vCPUs (Intel Xeon).", "r²SCAN single point with independent-particle optics (24 atoms, 75 k-points, 1 k-point for the optics, 111 empty bands): 51 s on 4 vCPUs (Intel Xeon).", "Together these used 21 vCPU-minutes."]}}